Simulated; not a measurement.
{"formula": "Sc5Ga2Bi2", "space_group": "Cmce", "property": "magnetic moments under pressure", "method": {"name": "r²SCAN, from cells of slightly less and more volume with the shape and atoms relaxed, at 0 K", "program": "dft", "known_error": "In our tests of r²SCAN on three strongly magnetic metals, the net moment's fall with pressure was within 12% of the measured one in two of them, but three times too small in YFe₂, and in 29 crystals whose d ln m/d ln V was 1 or more, another meta-GGA found no magnetic order in half, and typically differed by a factor of two in the rest."}, "notes": ["The values leave out spin–orbit coupling."], "caution": "Some of these results are doubtful; see the notes after them.", "values": {"log_moment_slope_with_log_volume": -0.06, "hydrostatic_bulk_modulus_GPa": 72.2}, "structure": {"cell": {"a": 14.638, "b": 7.515, "c": 7.524}, "sites": [["Sc", "4a", 0, 0, 0], ["Sc", "16g", 0.1236, 0.1671, 0.3324], ["Ga", "8f", 0, 0.1288, 0.6271], ["Bi", "8d", 0.2073, 0, 0]], "relaxed_in": "r²SCAN", "starting_structure": "a calculated one from the Alexandria database"}, "ground_state": {"method": "r²SCAN", "program": "dft", "energy_above_hull_meV_per_atom": 0, "magnetic_order": "ferromagnetic", "kind_of_order_is_decided_in_this_method": false}, "notes_on_the_results": {"notes": ["With 2% less and more volume (steps of 0.02 in ln V), and the shape and atoms relaxed, in the same magnetic order, the pressure changes by +1.50 and −1.38 GPa, which is a bulk modulus of 72.2 GPa. Each 1% of volume changes a by 0.35%, b by 0.32% and c by 0.33%.", "The integral of the spin density's size, which is 0.12 μB per atom, changes by +0.06% when squeezed and by −0.18% when stretched, so d ln m/d ln V is −0.06. The net moment changes by +0.004 and −0.005 μB per formula unit.", "Its elastic constants didn't settle whether the structure is mechanically stable, and these results are for it with its symmetry kept.", "The remaining notes are on the crystal's structure and ground state.", "The magnetic order is undecided, since the lowest states are too close to rank with confidence. DFT often gives a metal weak moments that the real one lacks, so this one's may not be real."]}, "run_times": {"this_property": ["r²SCAN relaxation in a fixed cell, 6 runs (18 atoms, 240 k-points, spin-polarised): from 1.7 min (2 steps) to 3.1 min (3 steps) on 16 vCPUs (Intel Xeon), summing to 14 min."]}}